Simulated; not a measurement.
{"molecule": "GeH3(NEtMe)", "what": "The cross section and rate for the ionisation of (ethylmethylamino)germane by electrons, with its polarisability, in the gas", "formula": "C3H11GeN", "ligands": {"NEtMe": "ethylmethylamido"}, "about": "Each species is calculated as one molecule in vacuum, in its lowest form found. Molecules are chosen to fill series, and some have never been made.", "series": ["The ions of Ge(NEtMe)X3, in the gas", "The ions of GeH3X, in the gas"], "method": {"structure": "The lowest form found of the neutral, a singlet, from starts that the learned potential OrbMol-v2 proposed. It was relaxed in ωB97X-D3(BJ), in PySCF.", "cross_section": "The binary-encounter-Bethe (BEB) model of Kim and Rudd (Phys. Rev. A 50, 3954), a formula with no fitted constant, on the binding and kinetic energies of Hartree–Fock orbitals from PySCF 2.15.1. Those are in def2-TZVP. The level with the largest share (98%) of the orbital that ωB97X-D3(BJ)'s ion lacks is moved to ωB97M-V's vertical ionisation energy, as is any that lies above that, and the others keep Hartree–Fock's energies, which are often too deep. The rates depend strongly on those levels, so they're rougher than the peak. It's the total over all the ions that a collision gives, but leaves out excitation followed by autoionisation. Orbitals of like energies are listed together. Atoms beyond Ne have that basis uncontracted, and SBKJC core potentials, after Huo and Kim (Chem. Phys. Lett. 319, 576). Ionisation from those cores is left out.", "on_G₀W₀'s_levels": "The same sum, on ωB97X-D3(BJ)'s orbitals in that basis, with their binding energies from PySCF's G₀W₀ (density-fitted, by analytic continuation), and with no level moved. Each estimates a band of the photoelectron spectrum, without spin–orbit coupling, though beyond about 20 eV a real band often breaks up into satellites. Levels that DFT puts deeper than 40 eV only keep DFT's energies, and are marked so. A level's make-up is Löwdin's, in the free atoms' orbitals.", "dipole_and_polarisability": "ωB97M-V without its VV10 term, in PySCF, with all electrons in x2c-TZVPPall and diffuse functions. The polarisability is the electronic part alone, from the dipole in small static fields."}, "checks_against_measurements": ["On 13 measured peak cross sections of main-group molecules (etchants, CO2 and halides of Si, Ga, Ge and Sn), BEB on Hartree–Fock's levels is off by a mean of 1.54 Å² (20.6%), and it misses the limits that were set beforehand (20% in values, 50% in their differences, and 85% of those with the right sign). Its mean signed error is -9.8%, and its largest is 3.71 Å². Its differences between related molecules are 38% off, and 10 of the 11 that are clearly not zero have the right sign. On those 13, BEB on G₀W₀'s levels is off by 22.7%, and misses the limits too. On 7 more (alcohols, oxides of nitrogen and C2H2), which are too few to judge, the two are off by 12.5% and 20.6%, or 16.1% and 19.5% with a rough value for SiMe4.", "The rates, and the cross sections away from the peak, aren't checked.", "On 240 measured photoelectron bands up to 20 eV, of 50 small closed-shell molecules with no metal (matched in order), G₀W₀ is off by a mean of 0.24 eV (1.6%) and at most 1.0 eV, which passes the limit of 3% that was set beforehand. On 58 measured first bands of closed shells, many with heavy atoms, G₀W₀ is off by a mean of 0.15 eV (1.3%) and at most 0.5 eV, which passes the limit of 3% that was set beforehand. Radicals' aren't checked.", "On 16 measured polarisabilities (of hydrides, halides, three metallocenes and OsO4), ωB97M-V is off by a mean of 0.31 Å³ (3.6%), which passes the limit of 6% that was set beforehand, as do its trends. It had no case like this one, so this counts as unchecked."], "vertical_ionisation_energy_eV": {"ωB97M-V": 8.25, "PBE0-D3(BJ)": 8.08, "r²SCAN-D4": 7.99, "B2GP-PLYP-D3(BJ)": 8.24, "CCSD(T)": 8.32}, "Hartree–Fock_orbitals_[binding_eV,kinetic_eV,electrons]": [[9.5, 40.6, 2, "moved to the ionisation energy"], [12.2, 32.1, 2], [12.6, 16.2, 2], [12.8, 19.1, 2], [13.2, 31.7, 2], [13.9, 30.5, 2], [14.9, 28.9, 4], [16.0, 28.9, 2], [16.8, 26.3, 2], [17.2, 25.4, 2], [19.9, 19.5, 2], [21.8, 33.1, 2], [24.6, 35.9, 2], [27.2, 36.9, 2], [32.4, 45.0, 2], [305.8, 436.0, 6], [422.7, 601.9, 2]], "BEB_cross_section_Å²": {"10 eV": 0.319, "12 eV": 0.671, "15 eV": 1.99, "20 eV": 5.26, "30 eV": 10.2, "50 eV": 14.1, "70 eV": 14.8, "100 eV": 14.3, "200 eV": 11.2, "500 eV": 6.45, "1000 eV": 3.89}, "its_peak": {"eV": 72, "Å²": 14.8}, "BEB_rate_coefficient_for_Maxwellian_electrons_m³_per_s": {"kT = 2 eV": {"value": 4.4e-16, "with_the_methods'_highest_and_lowest_ionisation_energies": [4.3e-16, 5e-16]}, "kT = 3 eV": {"value": 3.1e-15, "with_the_methods'_highest_and_lowest_ionisation_energies": [3.1e-15, 3.4e-15]}, "kT = 5 eV": {"value": 2e-14, "with_the_methods'_highest_and_lowest_ionisation_energies": [1.9e-14, 2e-14]}, "kT = 10 eV": {"value": 1e-13, "with_the_methods'_highest_and_lowest_ionisation_energies": [1e-13, 1e-13]}}, "on_G₀W₀'s_levels": {"G₀W₀_levels_[binding_eV,kinetic_eV,electrons,make-up]": [[8.6, 41.9, 2, "68% N 2p, 22% H 1s"], [11.6, 34.0, 2, "30% C 2p, 29% H 1s"], [12.2, 18.3, 4, "55% H 1s, 30% Ge 4p"], [12.6, 30.6, 2, "39% C 2p, 38% H 1s"], [13.1, 30.8, 2, "56% C 2p, 32% H 1s"], [14.0, 29.2, 4, "55% C 2p, 32% H 1s"], [14.9, 29.7, 2, "51% C 2p, 23% H 1s"], [15.8, 26.4, 4, "51% C 2p, 26% H 1s"], [18.3, 24.2, 2, "34% H 1s, 23% Ge 4s"], [19.6, 29.8, 2, "31% H 1s, 22% C 2s"], [21.9, 36.3, 2, "36% C 2s, 30% H 1s"], [23.9, 37.8, 2, "53% C 2s, 26% H 1s"], [27.6, 45.5, 2, "42% N 2s, 27% C 2s"], [279.8, 435.5, 6, "99% C 1s", "DFT's"], [391.7, 601.4, 2, "100% N 1s", "DFT's"]], "BEB_cross_section_Å²": {"10 eV": 0.234, "12 eV": 0.597, "15 eV": 2.32, "20 eV": 6.07, "30 eV": 11.4, "50 eV": 15.5, "70 eV": 16.1, "100 eV": 15.5, "200 eV": 12.0, "500 eV": 6.91, "1000 eV": 4.15}, "its_peak": {"eV": 70, "Å²": 16.1}, "BEB_rate_coefficient_for_Maxwellian_electrons_m³_per_s": {"kT = 2 eV": 4.3e-16, "kT = 3 eV": 3.4e-15, "kT = 5 eV": 2.2e-14, "kT = 10 eV": 1.1e-13}, "agreement": "Its first level, at 8.56 eV, is 4% above ωB97M-V's vertical ionisation energy. Its peak is 9% above that on Hartree–Fock's levels, and its rate at kT = 3 eV is 8% above theirs."}, "in_ωB97M-V": {"dipole_moment_D": 0.51, "mean_polarisability_Å³": 12.0}, "atoms_in_ωB97X-D3(BJ)_Å": "Ge 0.000 0.000 0.000; H -1.371 -0.509 0.472; H 0.859 0.492 1.175; H -0.213 1.170 -0.993; C 3.119 -2.440 -1.163; C 2.273 -1.169 -1.128; N 0.879 -1.416 -0.773; C 0.128 -2.122 -1.800; H 3.059 -2.967 -0.198; H 2.789 -3.133 -1.952; H 4.175 -2.193 -1.362; H 2.701 -0.483 -0.378; H 2.351 -0.648 -2.108; H 0.532 -3.135 -1.962; H 0.135 -1.597 -2.780; H -0.921 -2.240 -1.487", "run_times": ["ωB97X-D3(BJ) relaxations of a neutral species, with its vibrations, and its single points in four functionals and with spin–orbit coupling, and its ions at that structure, its Hartree–Fock orbitals and its dipole in small fields, in PySCF (16 atoms): 452 s on 8 vCPUs (AMD EPYC).", "ωB97X-D3(BJ) single points of a neutral and its cation, with the neutral's Hartree–Fock orbitals and G0W0 levels, in PySCF (16 atoms): 81 s on 4 vCPUs (Intel Xeon)."]}